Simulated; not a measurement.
{"series": "Mg in the voids of amorphous diborides", "what_changes": "the metal", "about": "These values are gathered from the members' own records, and the series may have further members that aren't given here. A pair of members is compared in the methods that have both. The methods disagree on it if two put it in opposite orders, each by more than any stated margin, and it's otherwise too close to tell if one is within that margin. Signs are counted likewise. A percentage is null where the mean size is within the margin. Agreement between methods doesn't show that they're right.", "quantities": [{"quantity": "the mean solution energy of an extra atom that was put into a void, against its element, in eV", "methods_and_checks": ["Plane-wave PAW DFT, on paths that a learned potential proposed, in cells of 100 to 120 atoms that learned potentials quenched. The other methods are single points on them, and PBEsol's and RPBE's are scaled to their own volumes. This missed its check. It rests on three loose measurements of Cu's activation energy, with a mark of 25% on average. The last probably includes the energy of solution, and our mean top over the element is 58% under it. We found no value that we could use for amorphous Ta–N, Ta–Si–N, Ti–Si–N, W–N or a carbide. In 32 scored cases in metallic glasses the same barrier was on average 53% off, and too low in all. So these single hops' barriers and rates shouldn't be taken for those of long-range diffusion. No solution energy was checked. Sites differ, so in nitrides and carbides a case's mean solution energy has a standard error of about 0.24 eV (34% of its typical size), and its mean barrier one of 0.23 eV (18%). In other hosts those are 0.16 eV (26%) and 0.18 eV (16%)."], "members": [{"member": "amorphous TiB₂", "note": "In 2 of 6 places it took a host atom's site. Its record has doubts on 3 of 6 places.", "r²SCAN": 0.3, "PBEsol": 0.12, "RPBE": 0.36}, {"member": "amorphous ZrB₂", "note": "In 2 of 6 places it took a host atom's site.", "PBEsol": 1.08}, {"member": "amorphous TaB₂", "note": "Its record has doubts on 2 of 6 places.", "r²SCAN": 1.09, "PBEsol": 0.98, "RPBE": 1.14}]}, {"quantity": "the mean barrier of the lowest single hop that was found from where it came to rest, in eV", "methods_and_checks": ["Plane-wave PAW DFT, on paths that a learned potential proposed, in cells of 100 to 120 atoms that learned potentials quenched. The other methods are single points on them, and PBEsol's and RPBE's are scaled to their own volumes. This missed its check. It rests on three loose measurements of Cu's activation energy, with a mark of 25% on average. The last probably includes the energy of solution, and our mean top over the element is 58% under it. We found no value that we could use for amorphous Ta–N, Ta–Si–N, Ti–Si–N, W–N or a carbide. In 32 scored cases in metallic glasses the same barrier was on average 53% off, and too low in all. So these single hops' barriers and rates shouldn't be taken for those of long-range diffusion. No solution energy was checked. Sites differ, so in nitrides and carbides a case's mean solution energy has a standard error of about 0.24 eV (34% of its typical size), and its mean barrier one of 0.23 eV (18%). In other hosts those are 0.16 eV (26%) and 0.18 eV (16%)."], "members": [{"member": "amorphous TiB₂", "note": "In 2 of 6 places it took a host atom's site. Its record has doubts on 3 of 6 places.", "r²SCAN": 4.02, "PBEsol": 4.21, "RPBE": 3.86}, {"member": "amorphous ZrB₂", "note": "In 2 of 6 places it took a host atom's site.", "r²SCAN": 2.1, "PBEsol": 2.23, "RPBE": 2.03}, {"member": "amorphous TaB₂", "note": "Its record has doubts on 2 of 6 places.", "r²SCAN": 2.29, "PBEsol": 2.28, "RPBE": 2.11}], "agreement": {"margin": 0.05, "all methods": {"on_each_member's_sign": {"agree": 3, "disagree": 0}, "on_each_pair's_order": {"agree": 2, "disagree": 0, "too_close_to_tell": 1}}, "PBEsol against r²SCAN": {"on_each_member's_sign": {"agree": 3, "disagree": 0}, "on_each_pair's_order": {"agree": 2, "disagree": 0, "too_close_to_tell": 1}, "mean_difference": 0.103, "mean_absolute_difference_as_percent_of_the_mean_size": 3.9, "mean_absolute_difference_in_changes_between_members_as_percent_of_their_mean_size": 10.4}, "RPBE against r²SCAN": {"on_each_member's_sign": {"agree": 3, "disagree": 0}, "on_each_pair's_order": {"agree": 3, "disagree": 0}, "mean_difference": -0.137, "mean_absolute_difference_as_percent_of_the_mean_size": 4.9, "mean_absolute_difference_in_changes_between_members_as_percent_of_their_mean_size": 5.7}}}, {"quantity": "the mean energy at that hop's top, against the guest's element, in eV", "methods_and_checks": ["Plane-wave PAW DFT, on paths that a learned potential proposed, in cells of 100 to 120 atoms that learned potentials quenched. The other methods are single points on them, and PBEsol's and RPBE's are scaled to their own volumes. This missed its check. It rests on three loose measurements of Cu's activation energy, with a mark of 25% on average. The last probably includes the energy of solution, and our mean top over the element is 58% under it. We found no value that we could use for amorphous Ta–N, Ta–Si–N, Ti–Si–N, W–N or a carbide. In 32 scored cases in metallic glasses the same barrier was on average 53% off, and too low in all. So these single hops' barriers and rates shouldn't be taken for those of long-range diffusion. No solution energy was checked. Sites differ, so in nitrides and carbides a case's mean solution energy has a standard error of about 0.24 eV (34% of its typical size), and its mean barrier one of 0.23 eV (18%). In other hosts those are 0.16 eV (26%) and 0.18 eV (16%)."], "members": [{"member": "amorphous TiB₂", "note": "In 2 of 6 places it took a host atom's site. Its record has doubts on 3 of 6 places.", "r²SCAN": 4.32, "PBEsol": 4.34, "RPBE": 4.22}, {"member": "amorphous ZrB₂", "note": "In 2 of 6 places it took a host atom's site.", "r²SCAN": 3.3, "PBEsol": 3.31, "RPBE": 3.24}, {"member": "amorphous TaB₂", "note": "Its record has doubts on 2 of 6 places.", "r²SCAN": 3.38, "PBEsol": 3.26, "RPBE": 3.25}], "agreement": {"margin": 0.05, "all methods": {"on_each_member's_sign": {"agree": 3, "disagree": 0}, "on_each_pair's_order": {"agree": 2, "disagree": 0, "too_close_to_tell": 1}}, "PBEsol against r²SCAN": {"on_each_member's_sign": {"agree": 3, "disagree": 0}, "on_each_pair's_order": {"agree": 2, "disagree": 0, "too_close_to_tell": 1}, "mean_difference": -0.03, "mean_absolute_difference_as_percent_of_the_mean_size": 1.4, "mean_absolute_difference_in_changes_between_members_as_percent_of_their_mean_size": 13.7}, "RPBE against r²SCAN": {"on_each_member's_sign": {"agree": 3, "disagree": 0}, "on_each_pair's_order": {"agree": 2, "disagree": 0, "too_close_to_tell": 1}, "mean_difference": -0.0967, "mean_absolute_difference_as_percent_of_the_mean_size": 2.6, "mean_absolute_difference_in_changes_between_members_as_percent_of_their_mean_size": 6.9}}}]}